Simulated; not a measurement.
{"formula": "Sc6IrPd5", "space_group": "Cmmm", "property": "optical response and colour of a metal", "method": {"name": "r²SCAN", "program": "dft", "known_error": "In our tests on 21 metals, its reflectance near 633 nm missed the measured one by 4 percentage points in the median, but by 19 to 28 in copper, TiN and AuAl₂, and in an earlier test by 38 in VN."}, "notes": ["The spectrum is that of independent particles, without local fields or spin–orbit coupling. The free electrons' damping isn't calculated, but taken as 0.1 eV. The transitions between bands are smeared by 0.1 eV, and their lifetimes, which would smooth peaks and dips, are left out.", "A reflectance is a flat surface's at normal incidence, and the colour is that of its mirror reflection in daylight. They and ε are means over polarisations. The film is free-standing and has that mean ε, and the sunlight is AM1.5G. The sphere is far smaller than the wavelength, and a value for a range is a mean over photon energy. The dip is the lowest clear local minimum from 390 to 750 nm, and its place is only rough.", "The lowest plasmon is taken as the first energy at which ε₁ rises through zero with an ε₂ under 2, or under 5 if that zero is sharp. The strongest peak of energy loss can lie far higher. Over 8 eV ε₁ often grazes zero, so the plasmon can be many eV wide, and another zero could have counted. Its energy hasn't been tested against measurement."], "values": {"unscreened_plasma_energy_of_free_electrons_eV": 5.61, "least_unscreened_plasma_energy_over_polarisations_eV": 5.44, "polarisation_of_plasmon_and_onset": "none, as they are those of the mean ε", "lowest_plasmon_eV": 10.93, "interband_onset_eV": null, "reflectance_percent": {"450 nm": 25, "550 nm": 41, "633 nm": 55, "650 nm": 58}, "permittivity_at_633_nm": {"ε1": -4.7, "ε2": 6.7}, "dip_in_reflectance": {"wavelength_nm": 420, "reflectance_percent": 24}, "interband_ε2": {"0.5 eV": 48, "0.75 eV": 24, "1 eV": 20, "1.25 eV": 11, "1.5 eV": 7.9, "2 eV": 6.2, "3 eV": 4.9, "5 eV": 14}, "plasmonic_quality_−ε1/ε2_at_633_nm": 0.7, "colour_CIELAB": {"L*": 71, "a*": 5, "b*": 22, "C*": 22}, "sunlight_absorbed_by_an_opaque_piece_percent": 38, "daylight_through_a_10_nm_film_percent": 54, "width_of_hyperbolic_range_eV": 0.0, "absorption_of_a_small_sphere_in_water_um2_per_um3": {"400 to 700 nm": 29, "700 to 1350 nm": 6.4}, "mean_interband_ε2_from_800_to_2500_nm": 19}, "structure": {"cell": {"a": 4.638, "b": 13.912, "c": 6.561}, "sites": [["Sc", "4k", 0, 0, 0.244], ["Sc", "8n", 0, 0.3362, 0.2475], ["Ir", "2b", 0.5, 0, 0], ["Pd", "2c", 0.5, 0, 0.5], ["Pd", "4i", 0, 0.1689, 0], ["Pd", "4j", 0, 0.1672, 0.5]], "relaxed_in": "r²SCAN", "starting_structure": "a calculated one from the Alexandria database"}, "ground_state": {"method": "r²SCAN", "program": "dft", "energy_above_hull_meV_per_atom": 0, "magnetic_order": "none"}, "notes_on_the_results": {"notes": ["The free electrons' plasma energy is 5.61 eV (5.6 along a, 5.4 along b and 5.8 along c). The mean ε₁ first rises through zero at 2.50 eV, but with an ε₂ of 5.7 that is too damped to count as a plasmon. The lowest zero that is sharp, or has little loss, is the plasmon at 10.93 eV.", "Up to 8 eV, the mean ε₂ of the transitions between bands has a local peak of 18 at 4.7 eV. It is already over 1 at 0.3 eV, the lowest energy that is looked at, so no onset is given. A clear window, in which it stays under 1 just above the plasmon, is looked for only where the plasmon lies under 5 eV.", "Between 0.5 and 5 eV, a small sphere of it in water absorbs with its most prominent peak at 2.24 eV, where its cross-section for each volume is 36 μm² per μm³ and ε is −2.1 + 6.2i for the polarisation that absorbs most. The sphere's plasmon needs ε₁ near −3.5 and a small ε₂."]}, "run_times": {"this_property": ["r²SCAN single point with independent-particle optics (12 atoms, 320 k-points, 80-point k-mesh for the optics, 213 bands, k·p interpolation between the k-points): 4.0 min on 4 vCPUs (Intel Xeon)."]}}